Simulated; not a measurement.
{"series": "Responses to fields and strains: Hf0.5Zr0.5O2 with 2 X on cation sites, in a cell of 32 formula units, as a (001) film at -3% strain", "what_changes": "the element X", "about": "These values are gathered from the members' own records, and the series may have further members that aren't given here. A pair of members is compared in the methods that have both. The methods disagree on it if two put it in opposite orders, each by more than any stated margin, and it's otherwise too close to tell if one is within that margin. Signs are counted likewise. A percentage is null where the mean size is within the margin. Agreement between methods doesn't show that they're right.", "quantities": [{"quantity": "the polar phase's static permittivity normal to the film", "methods_and_checks": ["DFT, for one domain at 0 K, from structures that the learned potential PET-MAD proposed. Each functional has its own relaxations. Against measurements, the static permittivity of stress-free cells in r²SCAN+rVV10 had errors of −31 to +145% (8 values) in HfO2 and its alloys and −11 to +27% (6 values) in ZrO2 and its alloys."], "members": [{"member": "Si", "r²SCAN+rVV10": 24.5, "r²SCAN": 25.3, "PBEsol": 25.3, "LDA": 23.7}, {"member": "Ge", "r²SCAN+rVV10": 22.8, "r²SCAN": 23.4, "PBEsol": 23.7, "LDA": 22.5}, {"member": "Ce", "r²SCAN+rVV10": 24.6, "r²SCAN": 25.0, "PBEsol": 25.6, "LDA": 24.5}, {"member": "Ti", "r²SCAN+rVV10": 24.2, "r²SCAN": 24.9, "PBEsol": 24.8, "LDA": 23.4}], "agreement": {"margin": 0.2, "all methods": {"on_each_member's_sign": {"agree": 4, "disagree": 0}, "on_each_pair's_order": {"agree": 4, "disagree": 1, "too_close_to_tell": 1}}, "r²SCAN against r²SCAN+rVV10": {"on_each_member's_sign": {"agree": 4, "disagree": 0}, "on_each_pair's_order": {"agree": 4, "disagree": 0, "too_close_to_tell": 2}, "mean_difference": 0.625, "mean_absolute_difference_as_percent_of_the_mean_size": 2.6, "mean_absolute_difference_in_changes_between_members_as_percent_of_their_mean_size": 22.8}, "PBEsol against r²SCAN+rVV10": {"on_each_member's_sign": {"agree": 4, "disagree": 0}, "on_each_pair's_order": {"agree": 5, "disagree": 0, "too_close_to_tell": 1}, "mean_difference": 0.825, "mean_absolute_difference_as_percent_of_the_mean_size": 3.4, "mean_absolute_difference_in_changes_between_members_as_percent_of_their_mean_size": 22.8}, "LDA against r²SCAN+rVV10": {"on_each_member's_sign": {"agree": 4, "disagree": 0}, "on_each_pair's_order": {"agree": 5, "disagree": 0, "too_close_to_tell": 1}, "mean_difference": -0.5, "mean_absolute_difference_as_percent_of_the_mean_size": 2.1, "mean_absolute_difference_in_changes_between_members_as_percent_of_their_mean_size": 45.6}}}, {"quantity": "the polar phase's e33, in C/m²", "methods_and_checks": ["DFT, for one domain at 0 K, from structures that the learned potential PET-MAD proposed. Each functional has its own relaxations. Signs are for an axis along the polarisation, as counted from the fluorite structure. This quantity wasn't checked against measurements in HfO2 or ZrO2."], "members": [{"member": "Si", "r²SCAN+rVV10": -0.09, "r²SCAN": 0.15, "PBEsol": 0.0, "LDA": -0.37}, {"member": "Ge", "r²SCAN+rVV10": -0.49, "r²SCAN": -0.27, "PBEsol": -0.47, "LDA": -0.81}, {"member": "Ce", "r²SCAN+rVV10": -0.66, "r²SCAN": -0.43, "PBEsol": -0.58, "LDA": -0.84}, {"member": "Ti", "r²SCAN+rVV10": -0.43, "r²SCAN": -0.26, "PBEsol": -0.35, "LDA": -0.61}], "agreement": {"margin": 0.015, "all methods": {"on_each_member's_sign": {"agree": 3, "disagree": 1}, "on_each_pair's_order": {"agree": 5, "disagree": 0, "too_close_to_tell": 1}}, "r²SCAN against r²SCAN+rVV10": {"on_each_member's_sign": {"agree": 3, "disagree": 1}, "on_each_pair's_order": {"agree": 5, "disagree": 0, "too_close_to_tell": 1}, "mean_difference": 0.215, "mean_absolute_difference_as_percent_of_the_mean_size": 51.5, "mean_absolute_difference_in_changes_between_members_as_percent_of_their_mean_size": 12.4}, "PBEsol against r²SCAN+rVV10": {"on_each_member's_sign": {"agree": 3, "disagree": 0, "too_close_to_tell": 1}, "on_each_pair's_order": {"agree": 6, "disagree": 0}, "mean_difference": 0.0675, "mean_absolute_difference_as_percent_of_the_mean_size": 16.2, "mean_absolute_difference_in_changes_between_members_as_percent_of_their_mean_size": 11.9}, "LDA against r²SCAN+rVV10": {"on_each_member's_sign": {"agree": 4, "disagree": 0}, "on_each_pair's_order": {"agree": 6, "disagree": 0}, "mean_difference": -0.24, "mean_absolute_difference_as_percent_of_the_mean_size": 57.5, "mean_absolute_difference_in_changes_between_members_as_percent_of_their_mean_size": 29.4}}}, {"quantity": "the polar phase's d33 with its plane clamped, in pm/V", "methods_and_checks": ["DFT, for one domain at 0 K, from structures that the learned potential PET-MAD proposed. Each functional has its own relaxations. Signs are for an axis along the polarisation, as counted from the fluorite structure. This quantity wasn't checked against measurements in HfO2 or ZrO2."], "members": [{"member": "Si", "r²SCAN+rVV10": -0.23, "r²SCAN": 0.42, "PBEsol": 0.01, "LDA": -0.96}, {"member": "Ge", "r²SCAN+rVV10": -1.24, "r²SCAN": -0.69, "PBEsol": -1.27, "LDA": -2.07}, {"member": "Ce", "r²SCAN+rVV10": -1.57, "r²SCAN": -1.03, "PBEsol": -1.41, "LDA": -1.96}, {"member": "Ti", "r²SCAN+rVV10": -0.99, "r²SCAN": -0.6, "PBEsol": -0.85, "LDA": -1.41}], "agreement": {"margin": 0.05, "all methods": {"on_each_member's_sign": {"agree": 3, "disagree": 1}, "on_each_pair's_order": {"agree": 5, "disagree": 1}}, "r²SCAN against r²SCAN+rVV10": {"on_each_member's_sign": {"agree": 3, "disagree": 1}, "on_each_pair's_order": {"agree": 6, "disagree": 0}, "mean_difference": 0.532, "mean_absolute_difference_as_percent_of_the_mean_size": 52.9, "mean_absolute_difference_in_changes_between_members_as_percent_of_their_mean_size": 18.5}, "PBEsol against r²SCAN+rVV10": {"on_each_member's_sign": {"agree": 3, "disagree": 0, "too_close_to_tell": 1}, "on_each_pair's_order": {"agree": 6, "disagree": 0}, "mean_difference": 0.128, "mean_absolute_difference_as_percent_of_the_mean_size": 14.1, "mean_absolute_difference_in_changes_between_members_as_percent_of_their_mean_size": 19.4}, "LDA against r²SCAN+rVV10": {"on_each_member's_sign": {"agree": 4, "disagree": 0}, "on_each_pair's_order": {"agree": 5, "disagree": 1}, "mean_difference": -0.592, "mean_absolute_difference_as_percent_of_the_mean_size": 58.8, "mean_absolute_difference_in_changes_between_members_as_percent_of_their_mean_size": 38.2}}}, {"quantity": "the tetragonal phase's static permittivity normal to the film, with its fourfold axis along the film's normal", "methods_and_checks": ["DFT, for one domain at 0 K, from structures that the learned potential PET-MAD proposed. Each functional has its own relaxations. Against measurements, the static permittivity of stress-free cells in r²SCAN+rVV10 had errors of −31 to +145% (8 values) in HfO2 and its alloys and −11 to +27% (6 values) in ZrO2 and its alloys."], "members": [{"member": "Si", "note": "In every method the tetragonal cell has distorted with the cell's own period, and only 37 to 53% of the Hf and Zr that could have eight bonds keep them. That can halve its permittivity.", "r²SCAN+rVV10": 19.2, "r²SCAN": 19.7, "PBEsol": 20.3, "LDA": 19.4}, {"member": "Ge", "note": "In every method the tetragonal cell has distorted with the cell's own period, and only 37 to 63% of the Hf and Zr that could have eight bonds keep them. That can halve its permittivity.", "r²SCAN+rVV10": 18.1, "r²SCAN": 18.6, "PBEsol": 19.3, "LDA": 18.6}, {"member": "Ce", "r²SCAN+rVV10": 18.5, "r²SCAN": 18.6, "PBEsol": 19.9, "LDA": 20.1}, {"member": "Ti", "note": "In r²SCAN+rVV10, r²SCAN and PBEsol the tetragonal cell has distorted with the cell's own period, and only 43 to 73% of the Hf and Zr that could have eight bonds keep them. That can halve its permittivity. The other methods are in a less distorted form.", "r²SCAN+rVV10": 17.7, "r²SCAN": 18.3, "PBEsol": 19.2, "LDA": 19.2}], "agreement": {"margin": 0.2, "all methods": {"on_each_member's_sign": {"agree": 4, "disagree": 0}, "on_each_pair's_order": {"agree": 2, "disagree": 2, "too_close_to_tell": 2}}, "r²SCAN against r²SCAN+rVV10": {"on_each_member's_sign": {"agree": 4, "disagree": 0}, "on_each_pair's_order": {"agree": 5, "disagree": 0, "too_close_to_tell": 1}, "mean_difference": 0.425, "mean_absolute_difference_as_percent_of_the_mean_size": 2.3, "mean_absolute_difference_in_changes_between_members_as_percent_of_their_mean_size": 30.6}, "PBEsol against r²SCAN+rVV10": {"on_each_member's_sign": {"agree": 4, "disagree": 0}, "on_each_pair's_order": {"agree": 5, "disagree": 0, "too_close_to_tell": 1}, "mean_difference": 1.3, "mean_absolute_difference_as_percent_of_the_mean_size": 7.1, "mean_absolute_difference_in_changes_between_members_as_percent_of_their_mean_size": 28.6}, "LDA against r²SCAN+rVV10": {"on_each_member's_sign": {"agree": 4, "disagree": 0}, "on_each_pair's_order": {"agree": 3, "disagree": 2, "too_close_to_tell": 1}, "mean_difference": 0.95, "mean_absolute_difference_as_percent_of_the_mean_size": 5.2, "mean_absolute_difference_in_changes_between_members_as_percent_of_their_mean_size": 106.1}}}, {"quantity": "the monoclinic phase's static permittivity normal to the film, with its long axis (when stress-free) along the film's normal and its twofold axis in the film's plane", "methods_and_checks": ["DFT, for one domain at 0 K, from structures that the learned potential PET-MAD proposed. Each functional has its own relaxations. Against measurements, the static permittivity of stress-free cells in r²SCAN+rVV10 had errors of −31 to +145% (8 values) in HfO2 and its alloys and −11 to +27% (6 values) in ZrO2 and its alloys."], "members": [{"member": "Si", "note": "In every method the monoclinic cell lies 34 to 37% of the way from the pure phase to the tetragonal phase, so its permittivity can be far from an undistorted one's.", "r²SCAN+rVV10": 17.8, "r²SCAN": 18.3, "PBEsol": 18.1, "LDA": 17.1}, {"member": "Ge", "r²SCAN+rVV10": 15.2, "r²SCAN": 15.5, "PBEsol": 15.9, "LDA": 15.1}, {"member": "Ce", "r²SCAN+rVV10": 16.0, "r²SCAN": 16.2, "PBEsol": 16.5, "LDA": 15.8}, {"member": "Ti", "r²SCAN+rVV10": 15.7, "r²SCAN": 16.0, "PBEsol": 16.2, "LDA": 15.4}], "agreement": {"margin": 0.2, "all methods": {"on_each_member's_sign": {"agree": 4, "disagree": 0}, "on_each_pair's_order": {"agree": 5, "disagree": 0, "too_close_to_tell": 1}}, "r²SCAN against r²SCAN+rVV10": {"on_each_member's_sign": {"agree": 4, "disagree": 0}, "on_each_pair's_order": {"agree": 5, "disagree": 0, "too_close_to_tell": 1}, "mean_difference": 0.325, "mean_absolute_difference_as_percent_of_the_mean_size": 2.0, "mean_absolute_difference_in_changes_between_members_as_percent_of_their_mean_size": 11.1}, "PBEsol against r²SCAN+rVV10": {"on_each_member's_sign": {"agree": 4, "disagree": 0}, "on_each_pair's_order": {"agree": 6, "disagree": 0}, "mean_difference": 0.5, "mean_absolute_difference_as_percent_of_the_mean_size": 3.1, "mean_absolute_difference_in_changes_between_members_as_percent_of_their_mean_size": 14.8}, "LDA against r²SCAN+rVV10": {"on_each_member's_sign": {"agree": 4, "disagree": 0}, "on_each_pair's_order": {"agree": 6, "disagree": 0}, "mean_difference": -0.325, "mean_absolute_difference_as_percent_of_the_mean_size": 2.0, "mean_absolute_difference_in_changes_between_members_as_percent_of_their_mean_size": 23.5}}}]}